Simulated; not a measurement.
{"material": "amorphous SiO₂/largely crystalline HfO₂ with an oxide layer of 75% Ca and 25% La", "family": "dipole layers between amorphous silica and largely crystalline hafnia", "design": {"dopant": "La", "codopant": "Ca", "share": 75}, "added_cations_1e14_per_cm2": {"Ca": 5.44, "La": 1.81}, "method": "Learned potentials made this structure. NEP89 quenched the two films, and PET-MAD relaxed them, and then, with every mass set to 25 u, melted the middle of the stack at 5000 K, held it at 3200 K for 4.5 ps, cooled it to 1400 K in 9 ps and then to 100 K, and relaxed it. r²SCAN at 500 eV (PAW, Γ point, dipole correction) then relaxed it for up to 12 steps, towards 0.12 eV/Å. Atoms tagged 0 stayed where the potentials put them, and those tagged 2 moved as one body. The undoped stacks' and crystalline oxides' values were calculated beforehand in the DFT code, with the same PAW files. A threshold shift is the vacuum step of a blank, which is the same stack with a layer of HfO₂, less this stack's.", "check_against_measurements": "This method missed its check: for six elements, differences between mean shifts were 0.32 V off, where 0.25 was allowed and predicting no change gives 0.44. That supports a large change's direction, and not its size. The other quantities are unchecked. No measured shift was compared for Ca.", "limits": "There is no silicon channel, gate metal or fixed charge, and the layer was put at the interface by hand. The potentials have no explicit long-range electrostatics. PET-MAD's energies favour large dipoles more than r²SCAN's do, so it probably exaggerates differences between layers. The slab's free faces can set its gap. The melt's height is fixed by an assumed volume for each oxide, which the added thickness mostly repeats.", "note": "This is one small glass. Its step scatters from glass to glass by 0.6 to 1.2 V, depending on the layer, so only the mean of many is a prediction. A state's shares are as the DFT code divides it among the atoms, and another division would give other shares.", "zero_of_the_shifts": "The blank only adds HfO₂ to HfO₂, which should shift nothing, yet its vacuum step lies 0.26 ± 0.05 V from that of the stack with no layer, for an unknown cause. So the zero of these shifts is unsure by about that much, and those from the blank were mostly more negative than the measured ones.", "threshold_shift_of_all_cells_V": {"mean": -0.811, "standard_error": 0.077, "cells": 128, "mean_from_the_stack_with_no_layer": -0.547}, "r2SCAN": {"vacuum_step_hafnia_less_silica_eV": 0.311, "slab_gap_eV": 3.548, "highest_filled_state_shares": {"O": 0.94, "Si": 0.0, "Hf": 0.05, "Ca": 0.0, "La": 0.0}, "lowest_empty_state_shares": {"O": 0.65, "Si": 0.3, "Hf": 0.0, "Ca": 0.04, "La": 0.0}, "threshold_shift_V": -1.951, "largest_force_left_eV_per_angstrom": 0.307, "dopants": {"Ca": {"effective_coordination_number": 4.46, "oxygen_bond_angstrom": 2.286, "share_of_its_oxygens_on_Si": 0.67, "share_of_its_oxygens_on_Hf": 0.38}, "La": {"effective_coordination_number": 5.63, "oxygen_bond_angstrom": 2.405, "share_of_its_oxygens_on_Si": 0.25, "share_of_its_oxygens_on_Hf": 0.75}}, "Si_O_Si_bridges": 42, "oxygens_on_one_Si": 12, "O_O_bonds": 0}, "HSE06_on_that_structure": {"vacuum_step_hafnia_less_silica_eV": 0.281, "slab_gap_eV": 4.52}, "structure_from_the_learned_potentials": {"cell_angstrom": [10.5, 10.5, 28.0], "elements": "O O Si O Si O Si O O O O Si O Si O O Si O O O O O O Si O O O O Si O O O Si Si Si O O Si O O Si O Si O O Si Si O O Si O Si Si O Si Si O O O O O O O O O O O Si O O Si Si O O Hf Hf O O O Hf Hf O O O O Hf Hf O Hf O Hf Hf O O O O O O O Hf Hf O O O O O O O O O Hf Hf O O O Hf Hf O O Hf O Hf O O O O Hf O Hf Hf O Hf Hf O O O O O Hf O Hf O O O Ca O Ca La La O O O O O Ca Ca O Ca Ca O O", "tags": "00001100111011010101000000110000100001011011001110101111010001100100101011122122111212212221211121221111211112211212122221222111222112221212122111111111111111111", "positions_angstrom": [[2.664, 7.051, 7.272], [5.564, 3.476, 7.743], [6.219, 0.589, 6.773], [2.446, 10.055, 8.683], [8.294, 1.571, 15.737], [7.339, 10.3, 10.113], [6.163, 3.412, 6.243], [1.375, 8.033, 5.239], [3.263, 2.156, 12.521], [7.107, 6.936, 10.111], [0.432, 8.718, 13.021], [8.824, 4.387, 7.061], [10.439, 2.112, 12.227], [4.336, 3.221, 11.938], [7.292, 1.156, 7.885], [7.4, 0.734, 12.544], [5.41, 6.345, 5.749], [3.989, 7.09, 9.616], [6.736, 7.254, 5.44], [0.865, 6.599, 11.438], [0.376, 8.959, 7.49], [8.032, 5.595, 7.741], [9.531, 3.603, 8.301], [0.558, 3.048, 8.323], [3.46, 4.846, 8.322], [6.916, 9.828, 6.039], [3.719, 4.622, 12.549], [9.707, 0.093, 8.99], [0.179, 8.973, 5.892], [4.008, 6.889, 5.055], [3.392, 2.081, 8.343], [5.607, 4.732, 5.425], [9.98, 2.743, 10.84], [7.649, 8.38, 6.231], [3.836, 6.4, 8.199], [9.908, 4.815, 5.92], [5.872, 1.86, 5.776], [1.172, 8.244, 11.655], [5.21, 6.528, 7.348], [9.981, 4.371, 11.11], [6.522, 1.686, 13.549], [7.77, 8.082, 7.841], [7.377, 7.077, 11.746], [9.549, 6.586, 9.532], [9.162, 8.438, 5.593], [3.307, 0.58, 7.721], [8.082, 6.815, 8.812], [2.713, 8.536, 11.709], [0.846, 2.714, 9.863], [0.934, 4.253, 5.815], [8.658, 2.099, 10.159], [4.21, 3.451, 8.607], [8.246, 0.799, 9.229], [5.378, 9.58, 11.711], [0.605, 9.737, 8.87], [6.894, 9.958, 11.66], [0.987, 2.714, 5.193], [4.51, 3.342, 10.268], [1.383, 4.032, 7.344], [1.86, 5.415, 5.181], [4.829, 0.07, 7.469], [0.607, 8.966, 10.277], [7.746, 8.632, 12.164], [2.594, 0.757, 6.266], [7.766, 3.491, 6.261], [5.593, 0.825, 14.484], [0.278, 0.039, 5.386], [2.464, 6.873, 5.652], [6.25, 6.359, 12.582], [0.528, 1.597, 7.575], [9.932, 5.982, 10.997], [1.073, 1.298, 6.045], [7.01, 5.016, 17.239], [7.258, 8.929, 17.14], [8.421, 5.11, 18.764], [2.178, 8.71, 22.524], [0.707, 8.713, 21.131], [1.878, 5.201, 17.336], [8.678, 8.721, 20.923], [2.18, 1.708, 22.523], [8.578, 8.821, 18.82], [1.999, 7.045, 19.131], [4.54, 1.554, 17.318], [1.032, 10.461, 22.945], [7.16, 1.492, 16.924], [2.179, 5.206, 22.521], [10.095, 3.459, 21.408], [2.14, 10.339, 18.641], [7.432, 5.212, 22.508], [3.477, 6.959, 22.894], [4.842, 6.96, 21.418], [3.152, 1.481, 18.838], [3.475, 10.459, 22.899], [9.454, 2.276, 16.671], [9.76, 0.044, 19.282], [4.755, 8.724, 17.294], [8.678, 1.71, 20.926], [7.209, 3.256, 18.934], [0.71, 5.209, 21.125], [4.839, 10.46, 21.421], [3.272, 5.462, 18.883], [8.808, 6.356, 12.096], [4.621, 10.384, 19.308], [0.277, 7.182, 15.397], [3.424, 8.714, 20.938], [5.079, 3.685, 15.513], [9.839, 6.927, 19.297], [4.33, 3.553, 19.14], [2.202, 8.119, 16.874], [5.954, 8.711, 21.125], [4.843, 3.459, 21.418], [0.541, 3.617, 16.936], [7.392, 6.982, 18.846], [5.956, 1.708, 21.131], [9.782, 5.264, 17.235], [10.097, 6.96, 21.407], [3.202, 8.689, 18.686], [8.729, 6.964, 22.876], [6.286, 10.458, 22.943], [7.431, 8.712, 22.51], [8.682, 5.212, 20.923], [6.066, 7.028, 17.346], [1.032, 3.46, 22.945], [8.727, 10.463, 22.886], [3.428, 1.707, 20.937], [8.842, 0.206, 15.095], [1.822, 8.372, 14.893], [1.899, 10.351, 14.756], [7.433, 1.709, 22.514], [10.094, 10.463, 21.411], [3.476, 3.456, 22.894], [5.876, 10.421, 17.675], [8.588, 1.713, 18.824], [5.956, 5.212, 21.124], [6.287, 3.464, 22.939], [1.034, 6.958, 22.939], [4.593, 6.978, 19.283], [8.726, 3.462, 22.879], [0.551, 6.966, 17.569], [3.428, 5.206, 20.938], [5.646, 3.516, 17.488], [0.71, 1.711, 21.129], [6.288, 6.962, 22.938], [7.27, 0.06, 19.09], [3.532, 1.391, 14.828], [1.447, 3.55, 15.106], [4.048, 9.239, 10.112], [8.62, 8.282, 15.238], [3.268, 5.144, 15.297], [4.536, 5.472, 17.287], [6.763, 6.899, 15.465], [1.785, 2.578, 17.978], [9.807, 3.426, 19.2], [7.678, 2.512, 14.498], [1.549, 3.635, 12.772], [4.094, 6.788, 12.028], [9.799, 8.544, 17.282], [6.694, 4.864, 14.361], [0.072, 0.382, 13.577], [5.831, 2.916, 12.655], [3.095, 7.071, 14.144]]}, "structure_after_r2SCAN": {"cell_angstrom": [10.5, 10.5, 28.0], "elements": "O O Si O Si O Si O O O O Si O Si O O Si O O O O O O Si O O O O Si O O O Si Si Si O O Si O O Si O Si O O Si Si O O Si O Si Si O Si Si O O O O O O O O O O O Si O O Si Si O O Hf Hf O O O Hf Hf O O O O Hf Hf O Hf O Hf Hf O O O O O O O Hf Hf O O O O O O O O O Hf Hf O O O Hf Hf O O Hf O Hf O O O O Hf O Hf Hf O Hf Hf O O O O O Hf O Hf O O O Ca O Ca La La O O O O O Ca Ca O Ca Ca O O", "tags": "00001100111011010101000000110000100001011011001110101111010001100100101011122122111212212221211121221111211112211212122221222111222112221212122111111111111111111", "positions_angstrom": [[2.664, 7.051, 7.272], [5.564, 3.476, 7.743], [6.219, 0.589, 6.773], [2.446, 10.055, 8.683], [8.423, 1.537, 15.366], [7.378, 10.08, 9.959], [6.163, 3.412, 6.243], [1.375, 8.033, 5.239], [3.238, 1.993, 12.243], [7.005, 6.799, 10.042], [-0.032, 8.926, 12.766], [8.824, 4.387, 7.061], [10.38, 2.031, 12.157], [4.322, 3.103, 11.809], [7.292, 1.156, 7.885], [7.279, 0.581, 12.28], [5.41, 6.345, 5.749], [3.862, 7.129, 9.615], [6.736, 7.254, 5.44], [0.682, 6.534, 11.516], [0.376, 8.959, 7.49], [8.032, 5.595, 7.741], [9.531, 3.603, 8.301], [0.558, 3.048, 8.323], [3.46, 4.846, 8.322], [6.916, 9.828, 6.039], [3.646, 4.486, 12.399], [9.777, 0.029, 9.087], [0.179, 8.973, 5.892], [4.008, 6.889, 5.055], [3.392, 2.081, 8.343], [5.607, 4.732, 5.425], [9.906, 2.66, 10.797], [7.649, 8.38, 6.231], [3.836, 6.4, 8.199], [9.908, 4.815, 5.92], [5.872, 1.86, 5.776], [0.915, 8.166, 11.737], [5.21, 6.528, 7.348], [9.856, 4.288, 11.034], [6.539, 1.56, 13.344], [7.77, 8.082, 7.841], [7.235, 6.9, 11.68], [9.482, 6.614, 9.57], [9.162, 8.438, 5.593], [3.307, 0.58, 7.721], [8.036, 6.806, 8.803], [2.44, 8.273, 12.216], [0.821, 2.696, 9.861], [0.934, 4.253, 5.815], [8.597, 2.022, 10.091], [4.21, 3.451, 8.607], [8.247, 0.692, 9.201], [5.282, 9.387, 11.459], [0.668, 9.698, 8.872], [6.805, 9.771, 11.47], [0.987, 2.714, 5.193], [4.571, 3.344, 10.194], [1.383, 4.032, 7.344], [1.86, 5.415, 5.181], [4.829, 0.07, 7.469], [0.912, 8.849, 10.211], [7.578, 8.446, 12.083], [2.594, 0.757, 6.266], [7.766, 3.491, 6.261], [5.722, 0.686, 14.377], [0.278, 0.039, 5.386], [2.464, 6.873, 5.652], [6.143, 6.054, 12.418], [0.528, 1.597, 7.575], [9.795, 5.893, 11.001], [1.073, 1.298, 6.045], [7.27, 4.86, 16.646], [7.461, 8.878, 16.656], [8.618, 5.072, 18.261], [2.374, 8.661, 22.056], [0.904, 8.664, 20.662], [2.073, 5.111, 16.949], [8.874, 8.672, 20.455], [2.376, 1.659, 22.055], [8.794, 8.763, 18.313], [2.213, 6.974, 18.711], [4.718, 1.492, 16.904], [1.228, 10.412, 22.476], [7.309, 1.551, 16.563], [2.375, 5.157, 22.053], [10.292, 3.41, 20.94], [2.338, 10.272, 18.29], [7.629, 5.163, 22.04], [3.673, 6.91, 22.425], [5.038, 6.912, 20.95], [3.352, 1.404, 18.425], [3.672, 10.41, 22.43], [9.637, 2.221, 16.215], [9.947, -0.007, 18.794], [4.958, 8.665, 16.823], [8.875, 1.662, 20.458], [7.433, 3.266, 18.552], [0.907, 5.16, 20.657], [5.036, 10.411, 20.952], [3.509, 5.421, 18.44], [8.664, 6.206, 12.108], [4.85, 10.315, 18.838], [0.77, 7.066, 14.864], [3.621, 8.665, 20.47], [5.223, 3.52, 15.139], [10.039, 6.899, 18.814], [4.555, 3.499, 18.713], [2.451, 8.085, 16.534], [6.15, 8.662, 20.656], [5.039, 3.41, 20.949], [0.691, 3.547, 16.628], [7.59, 6.893, 18.291], [6.152, 1.66, 20.663], [9.989, 5.254, 16.746], [10.294, 6.912, 20.938], [3.434, 8.635, 18.288], [8.925, 6.915, 22.408], [6.482, 10.409, 22.474], [7.627, 8.663, 22.041], [8.878, 5.163, 20.455], [6.281, 7.011, 16.792], [1.228, 3.412, 22.476], [8.924, 10.414, 22.418], [3.624, 1.658, 20.469], [8.941, 0.154, 14.774], [2.321, 8.282, 14.561], [2.24, 10.257, 14.479], [7.63, 1.66, 22.045], [10.29, 10.414, 20.942], [3.672, 3.407, 22.425], [6.06, 10.356, 17.167], [8.754, 1.645, 18.396], [6.152, 5.163, 20.655], [6.483, 3.415, 22.471], [1.231, 6.909, 22.471], [4.807, 6.941, 18.832], [8.923, 3.413, 22.411], [0.804, 6.912, 17.125], [3.624, 5.157, 20.469], [5.875, 3.425, 17.096], [0.906, 1.662, 20.66], [6.484, 6.913, 22.469], [7.467, -0.002, 18.584], [3.681, 1.43, 14.726], [1.54, 3.326, 14.765], [3.478, 9.224, 10.477], [8.92, 8.23, 14.708], [3.431, 4.987, 14.953], [4.798, 5.406, 16.856], [7.106, 6.857, 14.987], [2.04, 2.512, 17.534], [10.052, 3.374, 18.675], [7.78, 2.423, 14.117], [1.54, 3.531, 12.538], [4.113, 6.65, 11.916], [10.034, 8.459, 16.767], [6.963, 4.754, 14.199], [0.375, 0.516, 13.676], [5.791, 2.757, 12.479], [3.794, 7.023, 14.147]]}, "run_times": ["melt and quench of 2 cells with the learned potential PET-MAD, 64 runs (161 atoms): 1,942 to 5,912 s each on 4 vCPUs (AMD EPYC, Intel Xeon).", "r²SCAN relaxation, 128 runs (161 atoms): 113 to 760 s each on 16 vCPUs (AMD EPYC, Intel Xeon).", "HSE06 single point, 4 runs (161 atoms): 579 to 783 s each on 16 vCPUs (AMD EPYC, Intel Xeon)."]}